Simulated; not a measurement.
{"formula": "C18H32O22Y2", "space_group": "P-1", "property": "effective masses", "method": {"name": "r²SCAN+rVV10 without spin–orbit coupling or phonons, as the bare bands' conductivity masses, averaged over each edge's carriers at 300 K", "program": "The DFT code and BoltzTraP2 26.3.1"}, "notes": ["A carrier's mass is the harmonic mean over directions.", "The distance to the next band is the least at one k-point, among the states within 0.1 eV of the edge.", "Values are capped at 50 mₑ. A heavier mass is only rough, and the interpolation's noise can make it far too light.", "Coordinates of k are in the reciprocal axes of the conventional cell.", "The remaining notes are on the crystal's structure and ground state.", "The gap in r²SCAN+rVV10 is typically 20 to 30% too narrow, by our tests."], "caution": "Some of these results are doubtful; see the notes after them.", "values": {"electron_mass_mₑ": 6.9, "electron_masses_by_direction_mₑ": {"at 22° from [1−10]": 2.8, "at 21° from [110]": 13, "normal to the ab plane": "over 50"}, "electron_density_of_states_mass_mₑ": 7.7, "effective_density_of_conduction_states_at_300_K_per_cm3": 5.4e+20, "conduction_bottom_at": "zone-boundary point k = (0, 0, 0.5)", "distance_to_the_next_conduction_band_eV": 0.17, "hole_mass_mₑ": 9.3, "hole_masses_by_direction_mₑ": {"along b": 3.2, "at 15° from [10−1]": "over 50", "at 9° from [101]": "over 50"}, "hole_density_of_states_mass_mₑ": 9.2, "effective_density_of_valence_states_at_300_K_per_cm3": 7e+20, "valence_top_at": "zone-boundary point k = (0, 0, 0.5)", "distance_to_the_next_valence_band_eV": 0.18}, "structure": {"cell": {"a": 9.092, "b": 9.309, "c": 9.629, "alpha": 75.65, "beta": 64.31, "gamma": 90.25}, "sites": [["Y", "2i", 0.065, 0.1213, 0.1401], ["H", "2i", -0.0219, 0.2428, 0.883], ["H", "2i", 0.0819, 0.6642, -0.0095], ["H", "2i", 0.096, 0.5757, 0.3167], ["H", "2i", 0.1262, 0.3135, 0.3942], ["H", "2i", 0.1795, 0.0761, 0.3909], ["H", "2i", 0.225, 0.4398, 0.9777], ["H", "2i", 0.3162, 0.3752, 0.0825], ["H", "2i", 0.3109, 0.6532, 0.4695], ["H", "2i", 0.3335, 0.169, 0.23], ["H", "2i", 0.2909, 0.7975, 0.1739], ["H", "2i", 0.3088, 0.9747, 0.5817], ["H", "2i", 0.4322, 0.6564, 0.8456], ["H", "2i", 0.4655, 0.4782, 0.6775], ["H", "2i", 0.4504, 0.7001, 0.9849], ["H", "2i", 0.4381, 0.932, 0.315], ["H", "2i", 0.4797, 0.8072, 0.1301], ["C", "2i", 0.0116, 0.1631, 0.6364], ["C", "2i", 0.0162, 0.57, 0.4411], ["C", "2i", 0.0478, 0.3081, 0.5185], ["C", "2i", 0.2243, 0.6584, 0.7182], ["C", "2i", 0.2986, 0.0476, 0.8386], ["C", "2i", 0.33, 0.6103, 0.5753], ["C", "2i", 0.4295, 0.0019, 0.5719], ["C", "2i", 0.4423, 0.0391, 0.6928], ["C", "2i", 0.4474, 0.5212, 0.5708], ["O", "2i", 0.0146, 0.2915, 0.9441], ["O", "2i", 0.0764, 0.0523, 0.5913], ["O", "2i", 0.0862, 0.8551, 0.2153], ["O", "2i", 0.1237, 0.7477, 0.7047], ["O", "2i", 0.1537, 1.0038, 0.8677], ["O", "2i", 0.2172, 0.3598, 0.0694], ["O", "2i", 0.2333, 0.0976, 0.2729], ["O", "2i", 0.2399, 0.613, 0.8465], ["O", "2i", 0.3239, 0.1036, 0.9356], ["O", "2i", 0.3819, 0.7384, 0.1601], ["O", "2i", 0.4855, 0.3166, 0.1224]], "relaxed_in": "r²SCAN+rVV10", "starting_structure": "a measured one from the Crystallography Open Database"}, "ground_state": {"method": "r²SCAN+rVV10", "program": "dft", "energy_above_hull_meV_per_atom": 125, "magnetic_order": "none"}, "notes_on_the_results": {"notes": ["Electrons, whose edge lies at the zone-boundary point k = (0, 0, 0.5): 2.80 mₑ at 22° from [1−10], 12.8 at 21° from [110] and 850 normal to the ab plane, with a harmonic mean of 6.87. Their density-of-states mass, with all bands and valleys, is 7.70 mₑ. At the edge's own wavevector, the next band lies 0.31 eV higher. Among the states within 0.1 eV of the edge, that vertical distance falls to about 0.17 eV.", "Holes, whose edge lies at the zone-boundary point k = (0, 0, 0.5): 3.24 mₑ along b, 76 at 15° from [10−1] and 520 at 9° from [101], with a harmonic mean of 9.27. Their density-of-states mass, with all bands and valleys, is 9.16 mₑ. At the edge's own wavevector, the next band lies 0.35 eV lower. Among the states within 0.1 eV of the edge, that vertical distance falls to about 0.18 eV.", "The remaining notes are on the crystal's structure and ground state.", "Its volume ends 5% smaller than in the measured structure from which it began."], "on_the_method": {"known_error": "We have no test on bands as narrow as its electrons' and holes', whose masses depend strongly on the functional, and whose real carriers often hop as small polarons."}}, "run_times": {"this_property": ["r²SCAN+rVV10 single point with band energies, 4 runs (74 atoms, 18 k-points): from 24 s (bands at 51 k-points) to 73 s (bands at 320 k-points) on 16 vCPUs (AMD EPYC), summing to 3.9 min.", "BoltzTraP2, band interpolation and Boltzmann transport (74 atoms, 6 bands, 311 irreducible k-points): 3 s on 4 vCPUs (AMD EPYC).", "Together these used 62 vCPU-minutes."]}}